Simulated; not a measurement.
{"what": "Modifying a surface, as before an etch: OH replaced by F, on a rearranged form of hydroxylated tetragonal SrTiO₃(001), SrO-ended, with OH that bridge two Sr and lattice OH", "coverage": "6 exchanges in the cell, which is 5.0 per nm², or 3/2 for each (1×1) cell of the unreconstructed face (a tetragonal cell, with twice the cubic one's area)", "series": "The coverage changes, through 1, 2, 4, 6 and 8 in the cell.", "method": "Plane-wave PAW DFT in our DFT code, with a smooth cutoff centred on 570 eV, a Γ-centred 2×2 mesh, a dipole correction, and Gaussian smearing of 0.02 eV, extrapolated to zero. Slabs and gases were relaxed in r²SCAN+rVV10. RPBE, rev-vdW-DF2 and HSE06 are single points on the r²SCAN+rVV10 structures and lattice, and of those only rev-vdW-DF2 has dispersion. The cell keeps the untreated lattice, so a modified layer can be strained. Energies have no zero-point, thermal or spin–orbit terms, and none is a barrier. Each slab's energy had a search for lower electronic states, spin-polarised ones included (a lighter one in HSE06). Each gas is the lowest of a few shapes, in each functional's own lowest spin, which needn't be the measured ground state.", "starting_surface": "Sr₂₄Ti₁₆H₁₆O₆₄, over 121.1 Å². The slab was cut from the bulk crystal, with 5 planes, of which the lowest 2 are held. Water was split on it, at places that were sought with the learned potential PET-MAD and ranked in r²SCAN+rVV10. Its back has the same ending, which is held too. This slab is the plain cut of the crystal's low-temperature form, and leaves out any reconstruction of the real face. Its octahedra have turned to tilt mainly about an axis in the plane, unlike the bare slab's. Its indices are the cubic cell's. All that, and any count in its name, describes the surface as it was first made. A further search with nothing added, on learned potentials and then in DFT, found a rearranged form, which is the start here. Its energy against the first, in eV a cell, is -0.54 in r²SCAN+rVV10, -0.67 in RPBE and -0.52 in rev-vdW-DF2. Back bonds broken: none. New ones: none. A real surface needn't have this form.", "search": "Basin hopping with short anneals, on the learned potentials PET-MAD-XS and PET-MAD-S (1.6), which have no spin, tried 8,628 structures, with the added atoms on the surface, in its bonds and beneath it. The lowest from a search that began on the surface as it was first made was a start and a candidate too. The lowest structures with other added elements were also tried here, first on a learned potential. The surface's own atoms could move, but none was added or lost beyond the exchange, which fixes only the net composition. A structure didn't count if a molecule had come off (but for a hydride that hydrogen bonds hold), if two like added atoms had bonded, if one lay among the held atoms, or if it stood over 6 Å above the starting top. DFT calculated 18 of them and relaxed 12, with PET-MAD-S choosing the optimiser's steps. The lowest in this cell needn't be the real surface's form, nor one that it can reach.", "known_errors": "This surface's values haven't been checked against measurements. On elemental metals, r²SCAN+rVV10 overbound 14 measured adatoms by a mean 12% of their bonds (0.41 eV), and RPBE erred by 5%. Against nine measured enthalpies of reactions among main-group gases, the bare electronic energies were off by a mean 2% (0.16 eV) in r²SCAN+rVV10, 8% in RPBE, 5% in rev-vdW-DF2 and 2% in HSE06. Against four of tungsten's fluorides, which also lack spin–orbit coupling, r²SCAN+rVV10 overbound by a mean 7% (0.9 eV). Removal energies haven't been checked against measurements, and aren't etch rates. They can jump by several eV between coverages, with how well the hole heals. Of about 1,600 whose remaining atoms another calculation also reached, a fifth were over 10% lower with the rest in its lowest known form. RPBE's removal energies can be far below the others'. In one test each on Si, TiN and HfO₂, relaxing the slabs in RPBE at its own volume raised them by 1, 5 and 19% (up to 0.65 eV), which closed under a fifth of that difference. A second search, twice as hard and from another seed, ended over 0.05 eV a cell above or below the first in 3 of 78 plain overlayers, and in 33 of 76 rebuilt layers. Those 33 differed by a median 3% of the mean reaction energy (0.04 eV), and four by over 10%. On the same structures and one k-point, VASP differed from our DFT code by a mean 0.7% in both 173 reaction energies (0.01 eV) and 100 removal energies (0.03 eV).", "lowest_structure_in_r²SCAN+rVV10": "The added atoms lie on the surface, and break none of its back bonds.", "reaction_energies_eV (negative is downhill)": [{"reaction": "OH(surface) + HF(g) → F(surface) + H₂O(g)", "mean_from_the_starting_surface": {"r²SCAN+rVV10": -0.67, "RPBE": -0.76, "rev-vdW-DF2": -0.64, "HSE06": -0.69}, "methods_on_its_sign": "they agree", "mean_from_4_to_6_in_the_cell": {"r²SCAN+rVV10": -0.46, "RPBE": -0.67, "rev-vdW-DF2": -0.44, "HSE06": -0.5}}, {"reaction": "OH(surface) + 1/2 F₂(g) → F(surface) + 1/2 O₂(g) + 1/2 H₂(g)", "mean_from_the_starting_surface": {"r²SCAN+rVV10": -1.0, "RPBE": -1.1, "rev-vdW-DF2": -0.92, "HSE06": -0.98}, "methods_on_its_sign": "they agree"}], "taking_off_an_atom": {"about": "The energy to take one atom of the surface into the gas, alone or with ligands from within 5 Å. PET-MAD-S ranked up to 12 unlike atoms that have enough within that reach, mostly with only their own and the nearest others, and DFT relaxed what the easiest of those left behind. That had no further search, so each value is an upper bound on its reaction's energy in this cell. A lone atom was taken from a modified site. Bonds and moves are net changes, since a like atom can drop into the hole. Only these products were tried.", "from_this_surface": [{"leaves_as": "SrF₂(g)", "its_unpaired_electrons_in_r²SCAN+rVV10": 0, "energy_eV": {"r²SCAN+rVV10": 4.31, "RPBE": 2.67, "rev-vdW-DF2": 3.83, "HSE06": 3.51}, "methods_on_the_sign": "they agree", "bonds_cut": {"Sr–O": 3, "Sr–F": 4}, "net_bonds_gained_by_the_rest": {"Sr–F": 1}, "its_ligands": "It had 2 of its 2 ligands, but by the net change it left 1 of those behind, and took 1 from other atoms.", "atoms_tried": 4, "largest_move_of_the_rest_Å": 0.62}]}, "the_modified_layer": {"about": "All in r²SCAN+rVV10, as means over each group. For the surface's own atoms, two numbers are the values before and after the modification. Bonds are judged by distance. A back bond joins two of the starting surface's atoms, other than H and terminal groups, and counts as broken once it's 25% longer or another atom has gone into it. ICOHP (more negative for a stronger covalent bond, and not a bond energy) and the bond order ICOBI come from our DFT code's own, still provisional projection, and compare only between bonds of the same elements. Bader's charges are left out where their basins are in doubt. Löwdin's depend on the projection, and show only trends. An H on an anion can lie near enough to Sr to count as bonded to it, here and in the removals, which is only a contact.", "added_atoms": [{"atoms": "4 F, bonded to 2 Sr", "height_over_those_Å": 1.45, "Bader_charge_e": -0.85, "Löwdin_charge_e": -0.78, "F–Sr": {"length_Å": 2.385, "range_Å": [2.34, 2.43], "ICOHP_eV": -1.13, "ICOBI": 0.13}}, {"atoms": "2 F, bonded to 2 Sr and 1 Ti", "height_over_those_Å": 0.72, "Bader_charge_e": -0.84, "Löwdin_charge_e": -0.7, "F–Ti": {"length_Å": 2.136, "ICOHP_eV": -2.38, "ICOBI": 0.26}, "F–Sr": {"length_Å": 2.535, "ICOHP_eV": -0.72, "ICOBI": 0.08}}], "lowest_and_highest_added_atom_over_the_starting_top_Å": [-2.51, -1.06], "mean_distance_to_the_nearest_like_added_atom_Å": {"F": 3.23}, "the_surface's_atoms": [{"atoms": "4 Sr, bonded to 1 F of the added atoms", "rise_Å": 0.06, "Bader_charge_e": [1.63, 1.65], "change_of_Löwdin_charge_e": 0.02, "back_bonds_an_atom": {"before": 6.0, "kept": 5.0, "lost_in_the_exchange": 1.0}, "kept_back_bonds": {"to": "O", "length_Å": [2.613, 2.636], "ICOHP_eV": [-0.72, -0.68], "ICOBI": [0.092, 0.087]}}, {"atoms": "4 Sr, bonded to 2 F of the added atoms", "rise_Å": 0.04, "Bader_charge_e": [1.63, 1.66], "change_of_Löwdin_charge_e": 0.03, "back_bonds_an_atom": {"before": 6.0, "kept": 4.0, "lost_in_the_exchange": 2.0}, "kept_back_bonds": {"to": "O", "length_Å": [2.633, 2.636], "ICOHP_eV": [-0.66, -0.66], "ICOBI": [0.084, 0.085]}}, {"atoms": "2 Ti, bonded to 1 F of the added atoms", "rise_Å": -0.04, "Bader_charge_e": [2.33, 2.32], "change_of_Löwdin_charge_e": 0.0, "back_bonds_an_atom": {"before": 6.0, "kept": 5.0, "lost_in_the_exchange": 1.0}, "kept_back_bonds": {"to": "O", "length_Å": [1.93, 1.923], "ICOHP_eV": [-4.83, -4.94], "ICOBI": [0.716, 0.739]}}], "broken_back_bonds_in_the_cell": 0}, "levels_eV": {"about": "The edges are the highest filled and lowest empty levels on the mesh, from the vacuum over the top face. The whole slab's are often states of its untreated back, so the upper half's take only levels with a third or more of their weight above about the starting slab's middle, and can jump by 1 eV or more as a level crosses that share. They are a thin slab's, which may be surface states, and aren't the bulk's ionisation energy or electron affinity.", "edges": {"r²SCAN+rVV10": {"before": {"whole_slab": [-4.96, -2.39], "upper_half": [-4.97, -2.39]}, "after": {"whole_slab": [-6.25, -3.71], "upper_half": [-6.25, -3.63]}}, "HSE06": {"before": {"whole_slab": [-5.65, -1.96], "upper_half": [-5.66, -1.96]}, "after": {"whole_slab": [-6.97, -3.31], "upper_half": [-6.97, -3.22]}}}, "rise_of_the_vacuum_level_over_the_held_atoms'_potential": {"r²SCAN+rVV10": 1.34, "RPBE": 1.28, "rev-vdW-DF2": 1.32, "HSE06": 1.37}}, "other_structures": {"others_that_r²SCAN+rVV10_relaxed_to_within_0.01_to_0.2_eV_a_cell": 6, "some_with_other_sites_or_bonds (which needn't be the next lowest)": [{"r²SCAN+rVV10_energy_above_this_one_eV_a_cell": 0.06, "added_atoms": "4 F bonded to 2 Sr; 1 F bonded to 2 Sr and 1 Ti; 1 F bonded to 3 Sr and 1 Ti. Broken bonds of the surface's own: 1. New ones: 1."}]}, "structure": {"about": "Relaxed in r²SCAN+rVV10, in Cartesian Å, and without its 68 deepest atoms.", "cell": [[11.005, 0.0, 0.0], [0.0, 11.005, 0.0], [0.0, 0.0, 32.0]], "added": ["F 1.29 9.75 13.83", "F 1.46 4.01 13.83", "F 6.69 4.30 13.78", "F 7.06 9.45 13.78", "F 10.68 0.32 12.38", "F 3.07 2.43 12.38"], "others": ["H 5.69 5.32 13.12", "H 8.07 8.43 13.12", "O 5.17 5.82 12.45", "O 8.59 7.94 12.45", "Sr 0.11 8.30 12.40", "Sr 2.64 5.46 12.40", "Sr 2.70 10.92 12.38", "Sr 0.05 2.84 12.38", "Sr 8.29 5.42 12.33", "Sr 5.47 8.33 12.33", "Sr 5.57 2.74 12.31", "Sr 8.18 0.01 12.31", "O 5.29 0.20 12.29", "O 8.47 2.55 12.29", "O 2.93 8.05 12.28", "O 10.83 5.71 12.28", "O 6.89 9.61 10.65", "O 6.86 4.14 10.65", "O 1.36 9.65 10.64", "O 1.40 4.10 10.64", "O 1.38 1.38 10.55", "O 4.12 4.10 10.50", "O 9.63 9.65 10.50", "Ti 8.29 2.73 10.50", "Ti 2.77 8.22 10.50", "Ti 5.46 0.03 10.50", "Ti 10.99 5.54 10.50", "O 6.88 6.88 10.48", "O 6.88 1.38 10.38", "O 4.13 9.62 10.37", "O 9.63 4.14 10.37", "O 1.38 6.88 10.34", "Ti 8.26 8.25 10.34", "Ti 5.49 5.51 10.34", "Ti 2.75 2.75 10.29", "Ti 11.00 0.01 10.29", "O 4.14 6.86 10.15", "O 9.61 6.89 10.15", "O 4.12 1.38 10.12", "O 9.64 1.37 10.12"]}, "beyond_DFT": {"method": "The RPA is exact exchange and the random-phase approximation's correlation on PBEsol's orbitals, in our DFT code, as single points without spin on the r²SCAN+rVV10 structures, and rSE adds renormalised single excitations. The slabs have one shifted k-point, or 2×2 where that needed a large correction, and 10 Å or more of vacuum, and the response a cutoff of 200 eV, with our DFT code's own corrections for the mesh and that cutoff. A 2×2 mesh moved three such energies by at most 2%, and six with large corrections by 1 to 22% (about 0.02 eV at most). 400 eV moved three on Si(100) by about 1%. These values haven't been checked against measurements.", "k_mesh": "1×1", "reaction": "OH(surface) + HF(g) → F(surface) + H₂O(g)", "mean_from_the_starting_surface_eV": {"RPA": -0.65, "RPA+rSE": -0.68}, "doubts": ["rSE may overbind on a metal with an empty d shell: against 13 measured adsorptions on TiO₂ it did so by a mean 29% (0.23 eV), where the plain RPA erred by 8%."]}, "run_times": ["r²SCAN+rVV10 relaxation of the starting surface in our DFT code, with other functionals' single points, 2 runs (120 atoms): 995 to 2,414 s each on 16 vCPUs (Intel Xeon).", "r²SCAN+rVV10 relaxations of a gas in our DFT code, with other functionals' single points, 6 runs (2 to 3 atoms): 29 to 1,851 s each on 8 vCPUs (AMD EPYC, Intel Xeon).", "relaxations with the treatment undone, on the learned potential PET-MAD-S (1.6): 135 s on 16 vCPUs (AMD EPYC).", "HSE06 single points in our DFT code, from r²SCAN+rVV10's states, 2 runs (114 to 120 atoms): 66 to 126 s each on one H100.", "basin hopping on the learned potentials PET-MAD-XS and PET-MAD-S (1.6), 3 runs (114 atoms): 1,315 to 1,794 s each on 16 vCPUs (AMD EPYC, Intel Xeon).", "r²SCAN+rVV10 relaxations of a coverage's candidates in our DFT code, with other functionals' single points (114 atoms): 4,910 s on 16 vCPUs (Intel Xeon).", "relaxations with a learned potential, and not DFT, 2 runs (114 atoms): 2 s each on one shared H100.", "r²SCAN+rVV10 relaxations of the surfaces that products leave behind, in our DFT code, with other functionals' single points (111 atoms): 720 s on 16 vCPUs (AMD EPYC).", "the RPA on PBEsol's orbitals, in our DFT code, 3 runs (3 to 120 atoms): 14 to 73 s each on one H100.", "the RPA on PBEsol's orbitals, in our DFT code (2 atoms): 10 s on one H200."]}